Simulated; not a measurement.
{"formula": "In2BiAs", "space_group": "I-42d", "property": "electric field gradients and quadrupole couplings", "method": {"name": "r²SCAN+rVV10", "program": "dft", "known_error": "These runs use's own PAW data, which differ from the ground state's."}, "notes": ["Spin–orbit coupling is left out, which can move the gradients at and beside In and Bi. In our tests it moved some heavy elements' by next to nothing, and Bi's in Bi₂Se₃ by over half."], "caution": "Some of these results are doubtful; see the notes after them.", "structure": {"cell": {"a": 6.406, "c": 12.705}, "sites": [["In", "8d", 0.2818, 0.25, 0.125], ["Bi", "4a", 0, 0, 0], ["As", "4b", 0, 0, 0.5]], "relaxed_in": "r²SCAN+rVV10", "starting_structure": "a calculated one from the Alexandria database"}, "values": {"sites": {"In": {"Vzz_1e21_V_per_m2": -2.74, "asymmetry": 0.81, "isotope": "115In", "quadrupole_coupling_size_MHz": 51.2, "highest_NQR_line_MHz": 8.06}, "Bi": {"Vzz_1e21_V_per_m2": -2.66, "asymmetry": 0.0, "Vzz_axis": "along c", "isotope": "209Bi", "quadrupole_coupling_size_MHz": 27.1, "highest_NQR_line_MHz": 4.52}, "As": {"Vzz_1e21_V_per_m2": 1.31, "asymmetry": 0.0, "isotope": "75As", "quadrupole_coupling_size_MHz": 9.82, "highest_NQR_line_MHz": 4.91}}}, "ground_state": {"method": "r²SCAN+rVV10", "program": "dft", "energy_above_hull_meV_per_atom": 20, "magnetic_order": "none"}, "notes_on_the_results": {"notes": ["The gradients are for atoms at rest. Vzz is the tensor's principal value of largest size. A coupling is the size of eQVzz/h, for the isotope's tabulated quadrupole moment Q (Stone, IAEA, INDC(NDS)-0833, 2021, and for Bi arXiv:2503.19488).", "By Löwdin's projections in the DFT code, Bi's p orbital along the axis of Vzz holds 1.15 electrons, and the two across it 1.14 each on average. These counts move charge from anions to cations, so they compare only between sites with like neighbours, and to about 0.03 electron. In our tests an imbalance of under 0.2 electron followed the gradient poorly.", "At In and As, a coarser mesh of k-points may change the gradient by up to a quarter, or by 0.04 × 10²¹ V/m² where it is small.", "Where the asymmetry is near 1, Vzz's sign and axis say little.", "The remaining notes are on the crystal's structure and ground state.", "The ground state's bands, in r²SCAN+rVV10, touch or overlap only slightly, and that functional can close a real gap."]}, "run_times": {"this_property": ["r²SCAN+rVV10 single point with electric field gradients (8 atoms, 1,600 k-points): 53 s on 4 vCPUs (Intel Xeon).", "r²SCAN+rVV10 single point with electric field gradients on a coarser k-mesh as a check (8 atoms, 800 k-points): 61 s on 4 vCPUs (Intel Xeon).", "r²SCAN+rVV10 single point (8 atoms, 392 k-points): 47 s on 4 vCPUs (AMD EPYC).", "Together these used 11 vCPU-minutes."]}}